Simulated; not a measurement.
{"formula": "Cu2GaCl6", "space_group": "C2/m", "property": "Bader charges", "method": {"name": "r²SCAN+U+rVV10 (U = 3 eV on Cu), with Bader's analysis of the density", "program": "our DFT code", "known_error": "In our tests on over 100 crystals, our DFT code's and VASP's mean charges of an element differed by 0.01 e in the median, and by about 0.3 e at most, in perchlorates, where our DFT code's match a calculation with all the electrons."}, "notes": ["Sites are numbered by element in the order of the structure's list, and are given only where an element's atoms differ by 0.05 e or more.", "A Bader charge is not an oxidation state: in a salt it's usually smaller, and in an alloy it also counts how the atoms share the space.", "Our own script averages the atoms' charges, and gives any maximum of the density on a bond between two like atoms of a non-metal or metalloid to those atoms.", "The remaining notes are on the crystal's structure and ground state.", "In our tests on five chlorides and bromides, the gap in r²SCAN with a U was up to 1.5 eV too narrow.", "r²SCAN+U+rVV10 can choose the wrong magnetic order, or give one to a crystal that really has none."], "caution": "The crystal's structure or ground state is in some doubt; see the notes after the results.", "values": {"mean_charges_e": {"Cu": 0.81, "Ga": 1.65, "Cl": -0.54}, "charges_of_unlike_sites_e": {"Cu1": 0.75, "Cu2": 0.86, "Cl1": -0.54, "Cl2": -0.51, "Cl3": -0.56, "Cl4": -0.55}, "mean_basin_volumes_Å3": {"Cu": 13.2, "Ga": 10.7, "Cl": 29.7}}, "structure": {"cell": {"a": 13.298, "b": 12.046, "c": 5.91, "beta": 114.14}, "sites": [["Cu", "4i", 0.1967, 0, 0.0861], ["Cu", "4i", 0.3023, 0, 0.7692], ["Ga", "4g", 0, 0.2464, 0], ["Cl", "4i", 0.1544, 0, 0.4167], ["Cl", "4i", 0.3747, 0, 0.1724], ["Cl", "8j", 0.098, 0.1536, 0.8426], ["Cl", "8j", 0.1161, 0.3382, 0.322]], "relaxed_in": "r²SCAN+U+rVV10 (U = 3 eV on Cu)", "starting_structure": "a calculated one from the Alexandria database"}, "ground_state": {"method": "r²SCAN+U+rVV10", "program": "our DFT code", "energy_above_hull_meV_per_atom": 46, "magnetic_order": "antiferromagnetic", "kind_of_order_is_decided_in_this_method": false}, "notes_on_the_results": {"notes": ["The remaining notes are on the crystal's structure and ground state.", "The crystal's relaxation began in space group C2/c with 18 atoms in the primitive cell, and didn't keep that symmetry.", "The magnetic order is undecided, since the lowest states are too close to rank with confidence.", "The gap depends on the order: in r²SCAN+U+rVV10 and on the same k-points, another state, with a net moment of 1.0 μB per formula unit, has a gap that is 0.06 eV narrower."]}, "run_times": {"this_property": ["Our DFT code, r²SCAN+U+rVV10 single point with Bader charges (72 atoms, 64 k-points, spin-polarised): 11 min on 32 vCPUs (AMD EPYC)."]}}